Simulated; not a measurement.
{"formula": "Mg2CuAu4Sn", "space_group": "R-3m", "property": "optical response and colour of a metal", "method": {"name": "r²SCAN", "program": "dft", "known_error": "In our tests on 21 metals, its reflectance near 633 nm missed the measured one by 4 percentage points in the median, but by 19 to 28 in copper, TiN and AuAl₂, and in an earlier test by 38 in VN."}, "notes": ["The spectrum is that of independent particles, without local fields or spin–orbit coupling. The free electrons' damping isn't calculated, but taken as 0.1 eV. The transitions between bands are smeared by 0.1 eV, and their lifetimes, which would smooth peaks and dips, are left out.", "A reflectance is a flat surface's at normal incidence, and the colour is that of its mirror reflection in daylight. They and ε are means over polarisations. The film is free-standing and has that mean ε, and the sunlight is AM1.5G. The sphere is far smaller than the wavelength, and a value for a range is a mean over photon energy.", "r²SCAN puts the filled d bands of Au too high, so any transitions from them begin too low, in a true metal by some tenths of an eV.", "The lowest plasmon is taken as the first energy at which ε₁ rises through zero with an ε₂ under 2, or under 5 if that zero is sharp. The strongest peak of energy loss can lie far higher. Over 8 eV ε₁ often grazes zero, so the plasmon can be many eV wide, and another zero could have counted. Its energy hasn't been tested against measurement."], "structure": {"cell": {"a": 4.572, "c": 23.277}, "sites": [["Mg", "6c", 0, 0, 0.2531], ["Cu", "3a", 0, 0, 0], ["Au", "6c", 0, 0, 0.1155], ["Au", "6c", 0, 0, 0.3687], ["Sn", "3b", 0, 0, 0.5]], "relaxed_in": "r²SCAN", "starting_structure": "a calculated one from the Alexandria database"}, "values": {"unscreened_plasma_energy_of_free_electrons_eV": 7.05, "least_unscreened_plasma_energy_over_polarisations_eV": 6.93, "polarisation_of_plasmon_and_onset": "none, as they are those of the mean ε", "lowest_plasmon_eV": 11.92, "interband_onset_eV": null, "reflectance_percent": {"450 nm": 72, "550 nm": 75, "633 nm": 73, "650 nm": 73}, "permittivity_at_633_nm": {"ε1": -18, "ε2": 23}, "interband_ε2": {"0.5 eV": 70, "0.75 eV": 55, "1 eV": 40, "1.25 eV": 33, "1.5 eV": 29, "2 eV": 22, "3 eV": 8.1, "5 eV": 3.6}, "plasmonic_quality_−ε1/ε2_at_633_nm": 0.78, "colour_CIELAB": {"L*": 89, "a*": -1, "b*": 1, "C*": 2}, "sunlight_absorbed_by_an_opaque_piece_percent": 24, "daylight_through_a_10_nm_film_percent": 19, "width_of_hyperbolic_range_eV": 0.0, "absorption_of_a_small_sphere_in_water_um2_per_um3": {"400 to 700 nm": 12, "700 to 1350 nm": 3.0}, "mean_interband_ε2_from_800_to_2500_nm": 43}, "ground_state": {"method": "r²SCAN", "program": "dft", "energy_above_hull_meV_per_atom": 68, "magnetic_order": "none"}, "notes_on_the_results": {"notes": ["The free electrons' plasma energy is 7.05 eV (7.1 across c and 6.9 along c). The mean ε₁ first rises through zero at 9.35 eV, but with an ε₂ of 2.3 that is too damped to count as a plasmon. With such a loss a zero counts only if its width is under a fifth of its energy, and this one's width is 6.63 eV. The lowest zero that is sharp, or has little loss, is the plasmon at 11.92 eV.", "The mean ε₂ of the transitions between bands is already over 1 at 0.3 eV, the lowest energy that is looked at, so no onset is given. A clear window, in which it stays under 1 just above the plasmon, is looked for only where the plasmon lies under 5 eV.", "At 633 nm, depending on the polarisation, it reflects 72% across c and 75% along c, a contrast of 3 points.", "Between 0.5 and 5 eV, a small sphere of it in water absorbs with its most prominent peak at 4.65 eV, where its cross-section for each volume is 128 μm² per μm³ and ε is −3.1 + 3.6i for the polarisation that absorbs most. The sphere's plasmon needs ε₁ near −3.5 and a small ε₂."]}, "run_times": {"this_property": ["r²SCAN single point with independent-particle optics (8 atoms, 500 k-points, 108 bands, k·p interpolation between the k-points): 71 s on 4 vCPUs (AMD EPYC)."]}}